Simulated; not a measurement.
{"formula": "VRuIr6", "space_group": "P4/mmm", "property": "relaxed structure and formation energy", "method": {"name": "r²SCAN", "program": "dft", "known_error": "On alloys and other crystals with few anions or none in our tests, it missed measured formation enthalpies by 0.05 eV per atom and volumes by 1.5% on average. Its competing phases and elements may have used any of our builds. Put on one zero, their energies agreed within 0.13 meV per atom in nine of ten, but about one magnetic run in fifty ended in another state."}, "notes": ["A learned potential took the relaxation's first steps, and DFT finished it. No distortion of lower symmetry was looked for, except any that an order of spins or orbitals brings, so the crystal may be unstable against one.", "The values with spin–orbit coupling rest on a further run, with no atom moved. All the others leave it out.", "The hull is built from a list of measured and predicted phases of these elements, in the same method. Most of those were relaxed by a learned potential and then loosely by DFT, which in a few left the potential's cell as it was.", "In our tests the cohesive energies of 22 transition metals missed by 0.4 eV per atom on average, and a compound carries its elements' errors in proportion.", "The states at the Fermi level are averaged over about 0.1 eV.", "A label such as Ir1 counts that element's sites, in the structure's order.", "The formation energy is relative to bcc V, hcp Ru and fcc Ir.", "Our list of phases has no other structure of this formula, so none was compared."], "structure": {"cell": {"a": 5.402, "c": 3.82}, "sites": [["V", "1a", 0, 0, 0], ["Ru", "1c", 0.5, 0.5, 0], ["Ir", "2f", 0, 0.5, 0], ["Ir", "4k", 0.2489, 0.2489, 0.5]], "relaxed_in": "r²SCAN", "before_relaxation": {"source": "a calculated one from the Alexandria database", "space_group": "P4/mmm", "cell": {"a": 5.442, "c": 3.853}, "sites": [["V", "1a", 0, 0, 0], ["Ru", "1c", 0.5, 0.5, 0], ["Ir", "2f", 0, 0.5, 0], ["Ir", "4k", 0.2486, 0.2486, 0.5]]}}, "values": {"formation_energy_eV_per_atom": -0.252, "energy_above_hull_meV_per_atom": 46, "cohesive_energy_eV_per_atom": 6.97, "band_gap_eV": 0.0, "states_at_fermi_level_per_eV_per_atom": 0.81, "unenhanced_sommerfeld_coefficient_mJ_per_K2_per_mol_of_atoms": 1.9, "density_g_per_cm3": 19.45, "volume_Å3_per_atom": 13.93, "magnetic_order": "none", "formation_energy_with_spin_orbit_eV_per_atom": -0.255, "band_gap_with_spin_orbit_eV": 0.0, "states_at_fermi_level_with_spin_orbit_per_eV_per_atom": 0.8, "dimensions_of_bonding": 3, "is_polar": false, "nearest_neighbours_Å": {"Ir–Ir": 2.69, "Ru–Ir": 2.7, "V–Ir": 2.7}, "neighbours": {"V": "12 Ir at 2.70 Å [cuboctahedron]", "Ru": "12 Ir (4 at 2.70 and 8 at 2.71 Å) [cuboctahedron]", "Ir1": "2 V at 2.70 Å, 2 Ru at 2.70 Å and 8 Ir at 2.70 Å [cuboctahedron]", "Ir2": "8 Ir (2 at 2.69, 4 at 2.70 and 2 at 2.71 Å), 2 V at 2.70 Å and 2 Ru at 2.71 Å [cuboctahedron]"}, "shortest_distances_of_other_pairs_Å": {"V–Ru": 3.82, "V–V": 3.82, "Ru–Ru": 3.82}, "lowest_mixture_of_other_formulas": [{"formula": "VIr3", "space_group": "P6_3/mmc", "share_of_atoms": 0.5, "formation_energy_eV_per_atom": -0.554, "structure_is_from": "the Materials Project"}, {"formula": "RuIr5", "space_group": "Cmmm", "share_of_atoms": 0.375, "formation_energy_eV_per_atom": -0.038, "structure_is_from": "Alexandria"}, {"formula": "RuIr", "space_group": "Pmma", "share_of_atoms": 0.125, "formation_energy_eV_per_atom": -0.052, "structure_is_from": "our own calculations"}], "energy_above_that_mixture_meV_per_atom": 46}, "notes_on_the_results": {"notes": ["The VIr₃ in the mixture lies 19 meV per atom below a measured form, which is in space group Pm-3m (COD 1538096).", "No lower state came from starting with parallel or opposed spins. The first, coarse run had moments, which died in the relaxation."]}, "run_times": {"relaxation_and_ground_state": ["The learned potential PET-OMat, first guess at the structure, which DFT may not use (8 atoms): 8 s on 4 vCPUs (AMD EPYC).", "r²SCAN single point, 11 runs: from 7 s (8 atoms, 320 k-points, light settings) to 36 s (16 atoms, 160 k-points, spin-polarised, light settings) on 4 vCPUs (AMD EPYC), summing to 3.3 min.", "r²SCAN single point (16 atoms, 160 k-points, spin-polarised, light settings): 20 s on 16 vCPUs (AMD EPYC).", "r²SCAN relaxation, 3 runs (8 atoms): from 10 s (784 k-points, 3 steps) to 16 s (320 k-points, spin-polarised, 5 steps) on 16 vCPUs (AMD EPYC), summing to 40 s.", "r²SCAN single point with band energies (8 atoms, 350 k-points, bands at 198 k-points): 14 s on 4 vCPUs (AMD EPYC).", "r²SCAN single point with density of states (8 atoms, 250 k-points, 2,000-point k-mesh for the density of states): 22 s on 4 vCPUs (AMD EPYC).", "r²SCAN+SOC single point with density of states (8 atoms, 250 k-points, 2,000-point k-mesh for the density of states): 25 s on 16 vCPUs (AMD EPYC).", "Together these used 39 vCPU-minutes."]}}